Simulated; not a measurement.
{"formula": "Ag2HfTe3", "space_group": "P2_1/m", "property": "band gap", "method": {"name": "HSE06, without phonons or spin–orbit coupling, but for the values that name the coupling", "program": "dft", "known_error": "In our tests on nine compounds of Cu with an early transition metal, HSE06 was usually too wide, by 0.3 eV on average, and in two such oxides of Ag it was within 0.25."}, "notes": ["The change that spin–orbit coupling makes to the gap is from HSE06 made self-consistent with it.", "Coordinates of k are in the reciprocal axes of the conventional cell."], "caution": "The crystal's structure or ground state is in some doubt; see the notes after the results.", "values": {"band_gap_eV": 0.71, "gap_type": "direct", "valence_top_at": "zone-boundary point k = (0.5, 0, −0.5)", "conduction_bottom_at": "zone-boundary point k = (0.5, 0, −0.5)", "least_direct_gap_eV": 0.71, "band_gap_with_spin_orbit_eV": 0.69, "gap_type_with_spin_orbit": "indirect, but nearly direct", "least_direct_gap_with_spin_orbit_eV": 0.71}, "structure": {"cell": {"a": 7.805, "b": 4.068, "c": 10.898, "beta": 99.81}, "sites": [["Ag", "2e", 0.0631, 0.25, 0.4263], ["Ag", "2e", 0.5958, 0.25, 0.0776], ["Hf", "2e", 0.2349, 0.25, 0.7121], ["Te", "2e", 0.5786, 0.25, 0.8136], ["Te", "2e", 0.7003, 0.25, 0.4719], ["Te", "2e", 0.9502, 0.25, 0.169]], "relaxed_in": "r²SCAN+rVV10", "starting_structure": "a calculated one from the Alexandria database"}, "ground_state": {"method": "r²SCAN+rVV10", "program": "dft", "energy_above_hull_meV_per_atom": 60, "band_gap_eV": 0.38, "band_gap_with_spin_orbit_eV": 0.38, "magnetic_order": "none"}, "notes_on_the_results": {"notes": ["The conduction bands are as low at a point near k = (0.26, 0, −0.42), to within 0.01 eV.", "The coupling changes the ground state's gap by at most a third, and on average narrows its direct gaps by under a third of the least one, so the bands are taken not to be inverted by it.", "The remaining notes are on the crystal's structure and ground state.", "Another structure of this formula, one built by analogy with a form of Cu₂HfTe₃, in space group C2/m, lies 37 meV per atom below the crystal."]}, "run_times": {"this_property": ["HSE06 single point with band energies, 3 runs (12 atoms): from 20 s (12 k-points, bands at 6 k-points) to 37 s (48 k-points, bands at 5 k-points) on 16 vCPUs (AMD EPYC), summing to 86 s.", "HSE06 single point, 3 runs (12 atoms): from 15 s (12 k-points) to 36 s (48 k-points) on 16 vCPUs (AMD EPYC), summing to 77 s.", "HSE06+SOC single point with band energies (12 atoms, 30 k-points, bands at 2 k-points): 2.7 min on 32 vCPUs (AMD EPYC).", "Together these used 2.2 vCPU-hours."]}}